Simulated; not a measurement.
{"formula": "SrCu2GeS4", "space_group": "P3_221", "property": "second-order optical susceptibility", "method": {"name": "r²SCAN perturbation theory to third order, for the electrons at low frequency with the ions held", "program": "Our DFT code, with our own scripts for the figures over directions", "known_error": "In our tests on 17 crystals with gaps over 1.5 eV in r²SCAN, a main entry was typically 15% from the one measured with infrared light and at worst 3 times it, in NaNO₂, and small entries were far rougher."}, "notes": ["The response has local fields but no excitons, and keeps r²SCAN's own gap, which is about 1.5 eV on its k-mesh, though a mesh can miss the band edges.", "d is half of χ⁽²⁾, in Voigt's notation with x along a and z along c. Symmetry, and Kleinman's at low frequency, gives the entries that aren't listed, and all change sign in the inverted crystal.", "A powder's d is Kurtz and Perry's root mean square over orientations, which ignores phase matching. The largest d is a size, without its sign.", "Copper's filled 3d levels lie too high in r²SCAN, which often makes the gap far too narrow, so the electrons' response may be several times too large.", "The remaining notes are on the crystal's structure and ground state.", "r²SCAN puts Cu's and Ag's filled d levels too high, so such a compound's gap is typically 0.6 to 1.1 eV too narrow, and can close."], "values": {"powder_d_pm_per_V": 2.1, "largest_d_with_pump_and_harmonic_polarised_alike_pm_per_V": 3.04, "light_polarised_for_that_d": "along a", "d_pm_per_V": {"d11": -3.04}, "refractive_indices_for_light_polarised": {"across c": 2.641, "along c": 2.633}, "miller_ratio_pm_per_V": 0.01}, "structure": {"cell": {"a": 6.138, "c": 15.208}, "sites": [["Sr", "3a", 0.4454, 0, "2/3"], ["Cu", "6c", 0.0752, 0.4237, 0.5782], ["Ge", "3b", 0.2854, 0, "1/6"], ["S", "6c", 0.0371, 0.5277, 0.948], ["S", "6c", 0.1022, 0.7674, 0.5022]], "relaxed_in": "r²SCAN", "starting_structure": "a measured one from the Crystallography Open Database"}, "ground_state": {"method": "r²SCAN", "program": "our DFT code", "energy_above_hull_meV_per_atom": 0, "magnetic_order": "none"}, "notes_on_the_results": {"notes": ["Miller's ratio is the powder's d over the cube of the mean linear susceptibility. The run bounds its own numerical error at 0.01 pm/V in an entry of d.", "The remaining notes are on the crystal's structure and ground state.", "The crystal's relaxation began in space group P3_2 with 24 atoms in the primitive cell, and ended within 0.03 Å of the higher symmetry of space group P3_221.", "An estimate puts this formula's other structure higher. It rests on a stored DFT result in ABINIT's r²SCAN, shifted by a fit to the scale of our DFT code's r²SCAN. Only the shift depends on a structure that a learned potential relaxed."]}, "run_times": {"this_property": ["Our DFT code, r²SCAN DFPT Raman tensors and χ⁽²⁾ with their ground state (24 atoms, 32 k-points, 108-point k-mesh for the density and further k-points of its own for the field's response): 71 min on 16 vCPUs (Intel Xeon)."]}}